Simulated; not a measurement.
{"formula": "Cs2MgSn3Se8", "space_group": "P2_12_12_1", "property": "a calculation that gave no result", "of": "the gap in a hybrid made for molecules, with unscreened exchange at long range", "method": {"name": "a long-range corrected hybrid, starting from the crystal as relaxed in r²SCAN+rVV10", "program": "The DFT code and perhaps", "settings": {"hybrid": "CAM-B3LYP"}, "in_general": "CAM-B3LYP (Yanai et al., 2004) and LC-ωPBE (Vydrov and Scuseria, 2006) lack a crystal's screening. Spin–orbit coupling and zero-point motion are left out. Allowing for those, in our tests CAM-B3LYP's gaps were 1 to 3 eV too wide in semiconductors and main-group oxides, and LC-ωPBE's 4 to 5, reaching 5 and 7 with partly filled d shells. CAM-B3LYP was within about 1 eV in alkali halides and alkaline-earth fluorides. The DFT code gives the levels and the moments. Our own scripts find the band edges, taking levels between the k-mesh's points from a like hybrid of shorter range."}, "notes": ["Its times may leave out other runs that it had begun."], "structure": {"cell": {"a": 7.93, "b": 12.675, "c": 18.502}, "sites": [["Cs", "4a", 0.2426, 0.1835, 0.1545], ["Cs", "4a", 0.2483, 0.8753, 0.0524], ["Mg", "4a", 0.0171, 0.998, 0.3459], ["Sn", "4a", 0.0043, 0.4822, 0.6525], ["Sn", "4a", 0.232, 0.4289, 0.9848], ["Sn", "4a", 0.2392, 0.4443, 0.3209], ["Se", "4a", 0.0104, 0.1166, 0.9529], ["Se", "4a", 0.0144, 0.1114, 0.739], ["Se", "4a", 0.0268, 0.8791, 0.2329], ["Se", "4a", 0.035, 0.8737, 0.4564], ["Se", "4a", 0.2338, 0.6254, 0.1571], ["Se", "4a", 0.2379, 0.6258, 0.9519], ["Se", "4a", 0.2466, 0.8637, 0.85], ["Se", "4a", 0.2483, 0.6416, 0.3548]], "relaxed_in": "r²SCAN+rVV10", "starting_structure": "a measured one from the Crystallography Open Database"}, "notes_on_the_results": {"notes": ["The run of CAM-B3LYP didn't finish."]}, "run_times": {"this_calculation": ["CAM-B3LYP single point (56 atoms, 4 k-points): 95 min on 32 vCPUs (Intel Xeon).", "The DFT code, double-range-separated hybrid single point with band energies, unfinished (56 atoms, 4 k-points, bands at 1 k-point): 10 h on 32 vCPUs (AMD EPYC).", "Together these used 370 vCPU-hours."]}}